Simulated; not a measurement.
{"formula": "MgGa2TeO6", "space_group": "C2/c", "property": "Bader charges", "method": {"name": "r²SCAN, with Bader's analysis of the density", "program": "our DFT code", "known_error": "In our tests on over 100 crystals, our DFT code's and VASP's mean charges of an element differed by 0.01 e in the median, and by about 0.3 e at most, in perchlorates, where our DFT code's match a calculation with all the electrons."}, "notes": ["Sites are numbered by element in the order of the structure's list, and are given only where an element's atoms differ by 0.05 e or more.", "A Bader charge is not an oxidation state: in a salt it's usually smaller, and in an alloy it also counts how the atoms share the space.", "Our own script averages the atoms' charges, and gives any maximum of the density on a bond between two like atoms of a non-metal or metalloid to those atoms.", "The values leave out spin–orbit coupling.", "The remaining notes are on the crystal's structure and ground state.", "The gap in r²SCAN is typically 20 to 30% too narrow, by our tests."], "structure": {"cell": {"a": 10.369, "b": 8.609, "c": 5.509, "beta": 103.03}, "sites": [["Mg", "4e", 0, 0.0926, 0.25], ["Ga", "8f", 0.2126, 0.4009, 0.2628], ["Te", "4e", 0, 0.7174, 0.25], ["O", "8f", 0.0994, 0.1075, 0.6406], ["O", "8f", 0.1173, 0.2358, 0.1021], ["O", "8f", 0.1658, 0.4303, 0.559]], "relaxed_in": "r²SCAN", "starting_structure": "a calculated one from the Alexandria database"}, "values": {"mean_charges_e": {"Mg": 1.77, "Ga": 1.95, "Te": 2.43, "O": -1.35}, "charges_of_unlike_sites_e": {"O1": -1.38, "O2": -1.35, "O3": -1.32}, "mean_basin_volumes_Å3": {"Mg": 4.8, "Ga": 8.6, "Te": 14.7, "O": 13.8}}, "ground_state": {"method": "r²SCAN", "program": "our DFT code", "energy_above_hull_meV_per_atom": 57, "magnetic_order": "none"}, "run_times": {"this_property": ["Our DFT code, r²SCAN single point with Bader charges (20 atoms, 180 k-points): 10 s on 16 vCPUs (AMD EPYC)."]}}